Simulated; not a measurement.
{"series": "the reactions of one O vacancy (at O125, a vacancy of O) in a stack of amorphous HfO₂ on amorphous In₃GaZn₂O₈, by the reagent", "what_changes": "the reagent", "about": "These values are gathered from the members' own records, and the series may have further members that aren't given here. A pair of members is compared in the methods that have both. The methods disagree on it if two put it in opposite orders, each by more than any stated margin, and it's otherwise too close to tell if one is within that margin. Signs are counted likewise. A percentage is null where the mean size is within the margin. Agreement between methods doesn't show that they're right.", "quantities": [{"quantity": "the barrier from the start, in eV", "methods_and_checks": ["Plane-wave PAW DFT, with waves that fade out about a cutoff of 510 eV and end at 561, the one k-point (¼, ¼, ¼) and 0.01 eV of Gaussian smearing. A learned potential proposed each route, and r²SCAN and HSE06 each relaxed its ends and its elastic band, unless a member's note says otherwise. The other hybrids are single points on HSE06's path, and the other functionals on r²SCAN's. Each member has its own lowest route, so the partner atoms can differ, as well as what the series changes. A route has a start and an end. Each is this route's own local minimum, with the reactants or the products side by side, and their lowest form can lie well under it. Against 10 measured activation energies of H₂'s reaction with dangling bonds and of the H's loss, with zero-point terms, HSE06 was 0.35 eV off on average (16% of their size). That missed our marks, but beat predicting no change between like cases. The others' mean misses were: HISS 0.36 eV (17%), r²SCAN 0.39 eV (18%). At the Si and Ge of a channel, its barriers counted from H₂ in the gas were on average 0.33 eV too low (21%), and its energies to free an H atom 0.48 eV too high (18%). Some of the measured barriers count from H₂ dissolved in the oxide, which could move that first error by 0.1 eV (6%) either way. Those are all in Si, SiGe, SiC or SiO₂, and no other material's, passivant's or step's energy was checked."], "members": [{"member": "H that leaves", "note": "The step is H in the O vacancy → the vacancy + H on a nearby anion, in a cell of charge +1. In r²SCAN another route's start, with the reactants placed otherwise, lies 0.11 eV under this one's, so the barrier from there is that much higher. In r²SCAN another route's end, with the products placed otherwise, lies 0.42 eV under this one's, so the barrier from there is that much higher.", "HSE06": 1.32, "HISS": 1.49, "r²SCAN": 1.32}, {"member": "a proton that strips its H", "note": "The step is H in the O vacancy + H on a nearby anion → the vacancy + H₂, in a cell of charge +2. In r²SCAN another route's start, with the reactants placed otherwise, lies 0.33 eV under this one's, so the barrier from there is that much higher. The two paths differ in whether Zn53–O98 changes, so some of the functionals' spread may come from that.", "HSE06": 0.35, "HISS": 0.4, "r²SCAN": 0.3}], "agreement": {"margin": 0.05, "all methods": {"on_each_member's_sign": {"agree": 2, "disagree": 0}, "on_each_pair's_order": {"agree": 1, "disagree": 0}}, "HISS against HSE06": {"on_each_member's_sign": {"agree": 2, "disagree": 0}, "on_each_pair's_order": {"agree": 1, "disagree": 0}, "mean_difference": 0.11, "mean_absolute_difference_as_percent_of_the_mean_size": 13.2, "mean_absolute_difference_in_changes_between_members_as_percent_of_their_mean_size": 12.4}, "r²SCAN against HSE06": {"on_each_member's_sign": {"agree": 2, "disagree": 0}, "on_each_pair's_order": {"agree": 1, "disagree": 0}, "mean_difference": -0.025, "mean_absolute_difference_as_percent_of_the_mean_size": 3.0, "mean_absolute_difference_in_changes_between_members_as_percent_of_their_mean_size": 5.2}}}, {"quantity": "the reverse barrier, in eV", "methods_and_checks": [{"for": ["H that leaves", "a proton that strips its H"], "about": "Plane-wave PAW DFT, with waves that fade out about a cutoff of 510 eV and end at 561, the one k-point (¼, ¼, ¼) and 0.01 eV of Gaussian smearing. A learned potential proposed each route, and r²SCAN and HSE06 each relaxed its ends and its elastic band, unless a member's note says otherwise. The other hybrids are single points on HSE06's path, and the other functionals on r²SCAN's. Each member has its own lowest route, so the partner atoms can differ, as well as what the series changes. A route has a start and an end. Each is this route's own local minimum, with the reactants or the products side by side, and their lowest form can lie well under it. Against 10 measured activation energies of H₂'s reaction with dangling bonds and of the H's loss, with zero-point terms, HSE06 was 0.35 eV off on average (16% of their size). That missed our marks, but beat predicting no change between like cases. The others' mean misses were: HISS 0.36 eV (17%), r²SCAN 0.39 eV (18%). At the Si and Ge of a channel, its barriers counted from H₂ in the gas were on average 0.33 eV too low (21%), and its energies to free an H atom 0.48 eV too high (18%). Some of the measured barriers count from H₂ dissolved in the oxide, which could move that first error by 0.1 eV (6%) either way. Those are all in Si, SiGe, SiC or SiO₂, and no other material's, passivant's or step's energy was checked."}, {"for": ["H₂"], "about": "Plane-wave PAW DFT, with waves that fade out about a cutoff of 510 eV and end at 561, the one k-point (¼, ¼, ¼) and 0.01 eV of Gaussian smearing. A learned potential proposed each route, and r²SCAN and HSE06 each relaxed its ends and its elastic band, unless a member's note says otherwise. The other hybrids are single points on HSE06's path, and the other functionals on r²SCAN's. Each member has its own lowest route, so the partner atoms can differ, as well as what the series changes. A route has a start and an end. Each is this route's own local minimum, with the reactants or the products side by side, and their lowest form can lie well under it. A site alone was relaxed once from the clean stack's structure, with no search for lower forms. Against 10 measured activation energies of H₂'s reaction with dangling bonds and of the H's loss, with zero-point terms, HSE06 was 0.35 eV off on average (16% of their size). That missed our marks, but beat predicting no change between like cases. The others' mean misses were: HISS 0.36 eV (17%), r²SCAN 0.39 eV (18%). At the Si and Ge of a channel, its barriers counted from H₂ in the gas were on average 0.33 eV too low (21%), and its energies to free an H atom 0.48 eV too high (18%). Some of the measured barriers count from H₂ dissolved in the oxide, which could move that first error by 0.1 eV (6%) either way. Those are all in Si, SiGe, SiC or SiO₂, and no other material's, passivant's or step's energy was checked."}], "members": [{"member": "H that leaves", "note": "The step is H in the O vacancy → the vacancy + H on a nearby anion, in a cell of charge +1. In r²SCAN another route's start, with the reactants placed otherwise, lies 0.11 eV under this one's, so the barrier from there is that much higher. In r²SCAN another route's end, with the products placed otherwise, lies 0.42 eV under this one's, so the barrier from there is that much higher.", "HSE06": 0.18, "HISS": 0.16, "r²SCAN": 0.13}, {"member": "H₂", "note": "The step is the O vacancy + H₂ → 2 H on its cations. In HSE06 and r²SCAN an atom over 5 Å away moves by over 0.4 Å between the ends, so the energies may include a change in the stack itself. In r²SCAN the program warned that an end may lie above its minimum, which would make the barrier from it too low. The two paths differ in whether In5–O195, In6–O75 and In39–H262 change, so some of the functionals' spread may come from that.", "HSE06": 0.82, "HISS": 1.15, "r²SCAN": 0.67, "r²SCAN+rVV10": 0.67, "RPBE": 0.39}, {"member": "a proton that strips its H", "note": "The step is H in the O vacancy + H on a nearby anion → the vacancy + H₂, in a cell of charge +2. In r²SCAN another route's start, with the reactants placed otherwise, lies 0.33 eV under this one's, so the barrier from there is that much higher. The two paths differ in whether Zn53–O98 changes, so some of the functionals' spread may come from that.", "HSE06": 0.13, "HISS": 0.15, "r²SCAN": 0.16}], "agreement": {"margin": 0.05, "all methods": {"on_each_member's_sign": {"agree": 3, "disagree": 0}, "on_each_pair's_order": {"agree": 2, "disagree": 0, "too_close_to_tell": 1}}, "HISS against HSE06": {"on_each_member's_sign": {"agree": 3, "disagree": 0}, "on_each_pair's_order": {"agree": 2, "disagree": 0, "too_close_to_tell": 1}, "mean_difference": 0.11, "mean_absolute_difference_as_percent_of_the_mean_size": 32.7, "mean_absolute_difference_in_changes_between_members_as_percent_of_their_mean_size": 50.7}, "r²SCAN against HSE06": {"on_each_member's_sign": {"agree": 3, "disagree": 0}, "on_each_pair's_order": {"agree": 2, "disagree": 0, "too_close_to_tell": 1}, "mean_difference": -0.0567, "mean_absolute_difference_as_percent_of_the_mean_size": 20.4, "mean_absolute_difference_in_changes_between_members_as_percent_of_their_mean_size": 26.1}}}, {"quantity": "the reaction energy, in eV", "methods_and_checks": ["Plane-wave PAW DFT, with waves that fade out about a cutoff of 510 eV and end at 561, the one k-point (¼, ¼, ¼) and 0.01 eV of Gaussian smearing. A learned potential proposed each route, and r²SCAN and HSE06 each relaxed its ends and its elastic band, unless a member's note says otherwise. The other hybrids are single points on HSE06's path, and the other functionals on r²SCAN's. Each member has its own lowest route, so the partner atoms can differ, as well as what the series changes. A route has a start and an end. Each is this route's own local minimum, with the reactants or the products side by side, and their lowest form can lie well under it. Against 10 measured activation energies of H₂'s reaction with dangling bonds and of the H's loss, with zero-point terms, HSE06 was 0.35 eV off on average (16% of their size). That missed our marks, but beat predicting no change between like cases. The others' mean misses were: HISS 0.36 eV (17%), r²SCAN 0.39 eV (18%). At the Si and Ge of a channel, its barriers counted from H₂ in the gas were on average 0.33 eV too low (21%), and its energies to free an H atom 0.48 eV too high (18%). Some of the measured barriers count from H₂ dissolved in the oxide, which could move that first error by 0.1 eV (6%) either way. Those are all in Si, SiGe, SiC or SiO₂, and no other material's, passivant's or step's energy was checked."], "members": [{"member": "H that leaves", "note": "The step is H in the O vacancy → the vacancy + H on a nearby anion, in a cell of charge +1. In r²SCAN another route's start, with the reactants placed otherwise, lies 0.11 eV under this one's, so the barrier from there is that much higher. In r²SCAN another route's end, with the products placed otherwise, lies 0.42 eV under this one's, so the barrier from there is that much higher.", "HSE06": 1.13, "HISS": 1.32, "r²SCAN": 1.2}, {"member": "a proton that strips its H", "note": "The step is H in the O vacancy + H on a nearby anion → the vacancy + H₂, in a cell of charge +2. In r²SCAN another route's start, with the reactants placed otherwise, lies 0.33 eV under this one's, so the barrier from there is that much higher. The two paths differ in whether Zn53–O98 changes, so some of the functionals' spread may come from that.", "HSE06": 0.22, "HISS": 0.24, "r²SCAN": 0.14}], "agreement": {"margin": 0.05, "all methods": {"on_each_member's_sign": {"agree": 2, "disagree": 0}, "on_each_pair's_order": {"agree": 1, "disagree": 0}}, "HISS against HSE06": {"on_each_member's_sign": {"agree": 2, "disagree": 0}, "on_each_pair's_order": {"agree": 1, "disagree": 0}, "mean_difference": 0.105, "mean_absolute_difference_as_percent_of_the_mean_size": 15.6, "mean_absolute_difference_in_changes_between_members_as_percent_of_their_mean_size": 18.7}, "r²SCAN against HSE06": {"on_each_member's_sign": {"agree": 2, "disagree": 0}, "on_each_pair's_order": {"agree": 1, "disagree": 0}, "mean_difference": -0.005, "mean_absolute_difference_as_percent_of_the_mean_size": 11.1, "mean_absolute_difference_in_changes_between_members_as_percent_of_their_mean_size": 16.5}}}]}